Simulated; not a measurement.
{"formula": "NbCrP", "space_group": "P-62m", "property": "Bader charges", "method": {"name": "r²SCAN, with Bader's analysis of the density", "program": "our DFT code", "known_error": "In our tests on over 100 crystals, our DFT code's and VASP's mean charges of an element differed by 0.01 e in the median, and by about 0.3 e at most, in perchlorates, where our DFT code's match a calculation with all the electrons."}, "notes": ["Sites are numbered by element in the order of the structure's list, and are given only where an element's atoms differ by 0.05 e or more.", "A Bader charge is not an oxidation state: in a salt it's usually smaller, and in an alloy it also counts how the atoms share the space.", "Our own script averages the atoms' charges, and gives any maximum of the density on a bond between two like atoms of a non-metal or metalloid to those atoms.", "Electrons between the atoms, as in an electride, count as an atom's unless the density has a maximum there.", "The remaining notes are on the crystal's structure and ground state.", "r²SCAN puts the magnetic metals Cr, Fe and Co too low in energy beside many of their compounds, so one that has been made can seem unstable, most of all where that element is among its competing phases.", "r²SCAN can give a metal moments that are too large, or that the real one lacks, and can choose the wrong order."], "caution": "The crystal's structure or ground state is in some doubt; see the notes after the results.", "structure": {"cell": {"a": 6.364, "c": 3.507}, "sites": [["Nb", "3f", 0.4113, 0, 0], ["Cr", "3g", 0.7542, 0, 0.5], ["P", "1a", 0, 0, 0], ["P", "2d", "1/3", "2/3", 0.5]], "relaxed_in": "r²SCAN", "starting_structure": "a calculated one from the Open Quantum Materials Database"}, "values": {"mean_charges_e": {"Nb": 1.08, "Cr": 0.53, "P": -1.61}, "charges_of_unlike_sites_e": {"P1": -1.55, "P2": -1.65}, "mean_basin_volumes_Å3": {"Nb": 13.6, "Cr": 10.6, "P": 16.7}}, "ground_state": {"method": "r²SCAN", "program": "our DFT code", "energy_above_hull_meV_per_atom": 25, "magnetic_order": "antiferromagnetic"}, "notes_on_the_results": {"notes": ["The remaining notes are on the crystal's structure and ground state.", "The crystal lies 25 meV per atom above another structure of this formula, one from the Materials Project in space group Pnma.", "A non-collinear magnetic order, of which none was calculated, is likely to be lower.", "In its magnetic order, a distortion strains the crystal by up to 0.3% and shifts atoms by up to 0.03 Å, which is averaged out in the structure that is given."]}, "run_times": {"this_property": ["Our DFT code, r²SCAN single point with Bader charges (18 atoms, 480 k-points, spin-polarised): 3.1 min on 16 vCPUs (AMD EPYC)."]}}